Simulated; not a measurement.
{"formula": "Ni5Si2P3", "space_group": "Pbca", "property": "orbital make-up of the electronic states", "method": {"name": "r²SCAN, with Löwdin's projections of the states", "program": "our DFT code", "known_error": "In our tests on 61 crystals, our DFT code and VASP agreed within 0.05 eV on a centre and 1 point on a share nine times in ten, but another choice of orbitals often changes a share by 10 to 60% of itself, and typically moves a centre by 0.1 eV, or by 0.3 for an early metal's d and 0.7 for a metal's p."}, "notes": ["Our DFT code projects the states on free atoms' orbitals, made orthogonal by Löwdin's method, and our own script averages over energy, so counts and shares are approximate.", "A shell's centre is the mean energy of the middle 80% of its filled states, over all its element's atoms, and its marks are the means around their 10% and 90% points. Its count includes its share of the bonds, so a formally empty shell has one too.", "Energies are from the Fermi level, and states are counted down to −12 eV, or −17 for Si 3p and P 3p. A shell may have gaps between its marks, so its centre is a mean and needn't be a level. Weight in a distant band can pull a mark far out, and the centre too.", "Densities of states are of both spins, and are converged to about 5%, except beside narrow peaks and in dips. Those at the Fermi level are averaged over about 0.1 eV, so beside a steep edge they take in its tail.", "The rest of the states lies in shells that aren't named, such as most elements' outer s, or in no orbital, as between the atoms. Most metals' empty p shells aren't projected on, so their neighbours' counts and shares take in part of that weight."], "caution": "The crystal's structure or ground state is in some doubt; see the notes after the results.", "structure": {"cell": {"a": 4.889, "b": 33.978, "c": 5.913}, "sites": [["Ni", "8c", 0.0231, 0.1261, 0.301], ["Ni", "8c", -0.0064, 0.0797, 0.6972], ["Ni", "8c", 0.0169, 0.5202, 0.3053], ["Ni", "8c", -0.0046, 0.6738, 0.8011], ["Ni", "8c", 0.0072, 0.2197, 0.28], ["Si", "8c", 0.1877, 0.1255, 0.9297], ["Si", "8c", 0.2308, 0.2271, 0.9113], ["P", "8c", 0.1749, 0.5233, 0.9422], ["P", "8c", 0.3243, 0.0783, 0.4377], ["P", "8c", 0.1765, 0.674, 0.4353]], "relaxed_in": "r²SCAN", "starting_structure": "a measured one from the Crystallography Open Database"}, "values": {"filled_shells": {"Ni 3d": {"electrons_per_atom": 8.8, "centre_eV": -2.85, "lower_mark_eV": -4.9, "upper_mark_eV": -1.3}, "Si 3p": {"electrons_per_atom": 2.9, "centre_eV": -4.51, "lower_mark_eV": -9.3, "upper_mark_eV": -1.3}, "P 3p": {"electrons_per_atom": 3.6, "centre_eV": -4.88, "lower_mark_eV": -8.2, "upper_mark_eV": -1.4}}, "states_at_the_fermi_level_per_eV_per_atom": 0.29, "mean_states_per_eV_per_atom_in_ranges_from_the_fermi_level": {"−1.5 to 0 eV": 0.52, "−0.3 to 0 eV": 0.31, "0 to 0.3 eV": 0.29, "0 to 1.5 eV": 0.34}, "shares_at_the_fermi_level_percent": {"Ni 3d": 52, "P 3p": 21, "Si 3p": 16, "the rest": 11}, "states_at_the_fermi_level_per_eV_per_atom_of_its_element": {"Ni 3d": 0.31, "Si 3p": 0.23, "P 3p": 0.2}}, "ground_state": {"method": "r²SCAN", "program": "our DFT code", "energy_above_hull_meV_per_atom": 32, "magnetic_order": "none"}, "notes_on_the_results": {"notes": ["Within 1.5 eV of the Fermi level the density of states, per eV and atom and averaged over about 0.1 eV, is highest (0.91) at the lower end of that range. Within 1.5 eV of the Fermi level it is lowest (0.28) at +0.10 eV.", "The remaining notes are on the crystal's structure and ground state.", "The crystal's relaxation moved far from the starting structure."]}, "run_times": {"this_property": ["Our DFT code, r²SCAN single point with density of states (80 atoms, 126 k-points, 462-point k-mesh for the density of states): 21 min on 16 vCPUs (Intel Xeon)."]}}